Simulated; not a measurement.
{"material": "amorphous As₅Se₉₅", "family": "selector and phase-change alloys", "design": {"base": "Se", "second": "As", "second_percent": 5, "third": null, "third_percent": 0, "fourth": null, "fourth_percent": 0}, "nominal_atomic_percent": {"As": 5.0, "Se": 95.0}, "method": "One cell of this glass, which learned potentials quenched from the melt and DFT then relaxed. One cell's values scatter about the glass's. The melts were cooled under a load, which was chosen to bring six trial glasses near their measured densities. So fast a quench leaves more disorder than a real glass has, and the composition may really crystallise or unmix. The cells were relaxed in r²SCAN+rVV10 at one k-point, without spin, first by VASP and then more tightly by our DFT code, which moved this cell's atoms by up to 2.45 Å. The density, the neighbours, the spectrum and HSE06's levels are our DFT code's, of the cells as it left them. The moduli, the formation energy and any dielectric constant are VASP's, of the cells as VASP had left them. A cell counts as relaxed if no force is over 0.15 eV/Å. A learned potential proposes how the ions follow a strain or a field, and directions in which it slides are pinned. That can leave one cell's modulus a fifth too high. The moduli are Voigt's averages, an upper bound. Neighbours are counted within 0.4 Å of the sum of their covalent radii but not across four-membered rings, and their means are over the atoms. The mean bond length averages each kind of bond's median. The formation energy is from the elements' crystals and molecules, whose runs had their own cutoff and k-meshes, with no correction. The electrons' responses are plain r²SCAN's. The spectrum is our DFT code's, of independent electrons on a 2×2×2 mesh, with the empty bands raised by HSE06's shift. Tauc's line is fitted where α is 100,000 to 400,000 per cm. The index is at 1550 nm, from that spectrum alone. The index leaves out the defects' absorption, below the Tauc gap or under 0.25 eV in r²SCAN. From that cut up to the foot of the range of Tauc's fit, or to 0.2 eV above the cut if that is higher, ε₂ is capped by a curve of Tauc's form, (1 − cut/E)², which is scaled to meet the spectrum there, so that ε₂ falls to zero with no step. That shape is a choice. The cut, and the share of ε₂ that the cap keeps, are the whole glass's. A nearly gapless cell's index can be a fifth from the others'. In plain r²SCAN this cell's gap is 1.45 eV at Γ, but 1.35 eV on the spectrum's mesh, so a gap at Γ overstates its band gap.", "check_against_measurements": {"summary": "Against measurements on chalcogenide films and glasses, this method's mean error, and its root-mean-square error in a change, were: density 3% low and 4% (32 cases, and 1 with no value); Young's modulus 14% low and 20% (32 cases); index 7% high and 11% (18 cases); dielectric constant κ 4% high and 24% (8 cases, and 2 with no value); Tauc gap 22% low and 29% (27 cases). Over amorphous materials of all sorts, they were 1% high and 2% for 50 bond lengths, and 1% high and 13% for 53 coordination numbers. Between like materials the Tauc gap did no better than predicting no change. There were too few cases to judge dielectric constant κ. No formation energy or thermal conductivity was compared. The check didn't have the cap on the spectrum, or our DFT code's relaxation, spectra and levels, so the errors with those are untested.", "properties": {"density": {"bar": "met", "least_change_taken_as_resolved": "10%"}, "Young's modulus": {"bar": "missed, with an error in a change of 20%, against a bar of 13% and 44% for predicting no change", "least_change_taken_as_resolved": "22%"}, "refractive index": {"bar": "missed, with an error in a change of 11%, against a bar of 3.5% and 22% for predicting no change", "least_change_taken_as_resolved": "13%"}, "mean bond length": {"bar": "missed, with an error in a change of 2.7% among films, against a bar of 2% and 22% for predicting no change", "least_change_taken_as_resolved": "4%"}, "mean coordination number": {"bar": "missed, with an error in a change of 13% (15% among films), against a bar of 10% and 69% for predicting no change", "least_change_taken_as_resolved": "17%"}}, "failed": {"Tauc gap, between like materials": "an error in a change of 29%, against a bar of 9% and 24% for predicting no change"}}, "atoms_in_the_cell": {"As": 4, "Se": 93}, "density_g_per_cm3": 4.09, "youngs_modulus_gpa": null, "mean_coordination": 2.041, "mean_bond_length_angstrom": 2.36, "formation_energy_ev_per_atom": 0.081, "static_dielectric_constant": 7.641, "refractive_index": 2.562, "tauc_gap_ev": null, "bulk_modulus_gpa": null, "shear_modulus_gpa": null, "electronic_dielectric_constant": 6.528, "hse06_gap_between_levels_at_gamma_ev": 2.047, "failures": [], "structure_from_the_learned_potential": {"cubic_cell_side_angstrom": 14.479, "positions_angstrom": {"As": [[9.047, 1.691, 1.025], [12.787, 10.58, 4.932], [9.465, 2.01, 5.314], [1.643, 3.456, 2.234]], "Se": [[7.483, 10.973, 7.304], [6.511, 2.238, 3.516], [4.22, 1.572, 12.074], [0.515, 2.23, 7.877], [5.668, 11.538, 3.842], [3.873, 12.443, 5.08], [10.809, 13.606, 0.618], [14.442, 8.495, 13.026], [7.133, 8.059, 1.109], [0.597, 9.442, 2.225], [4.77, 5.905, 7.551], [12.832, 2.946, 5.484], [4.169, 1.97, 8.505], [8.94, 14.306, 12.135], [11.439, 9.589, 11.179], [11.993, 9.739, 8.881], [1.619, 5.701, 9.487], [5.934, 6.454, 12.813], [2.447, 12.343, 8.294], [9.442, 5.768, 11.891], [11.89, 7.078, 2.673], [4.475, 0.165, 5.489], [7.795, 9.389, 10.82], [11.739, 3.303, 2.134], [4.602, 3.142, 13.787], [9.905, 4.804, 9.812], [10.669, 3.145, 0.036], [1.388, 3.548, 4.616], [4.557, 5.134, 4.042], [7.427, 4.665, 12.545], [7.439, 3.301, 5.394], [2.24, 8.22, 12.549], [4.068, 7.335, 4.618], [7.403, 3.379, 1.67], [2.774, 10.042, 7.981], [0.115, 7.405, 8.834], [3.598, 4.91, 1.919], [5.483, 12.743, 12.442], [1.38, 14.311, 2.068], [10.827, 3.593, 6.541], [5.448, 7.217, 10.648], [2.099, 1.211, 9.349], [8.54, 5.937, 8.261], [2.21, 12.389, 10.677], [3.261, 8.058, 0.227], [13.0, 0.871, 12.84], [9.729, 12.721, 4.214], [13.43, 11.534, 8.531], [11.66, 13.003, 7.726], [3.087, 4.75, 12.986], [5.413, 5.047, 9.612], [6.56, 10.806, 9.438], [10.819, 7.997, 0.628], [3.401, 11.761, 1.103], [12.903, 8.315, 5.898], [2.567, 4.987, 7.496], [3.987, 14.179, 13.498], [1.036, 3.544, 13.007], [10.682, 7.567, 5.713], [3.005, 1.49, 2.485], [14.039, 4.967, 4.927], [13.706, 3.374, 9.433], [7.586, 0.103, 10.243], [9.632, 7.936, 7.835], [7.64, 1.208, 13.623], [1.168, 9.308, 9.605], [12.953, 13.711, 4.165], [13.446, 6.453, 12.443], [0.78, 13.174, 4.041], [12.896, 14.467, 6.42], [10.696, 5.16, 3.128], [10.353, 10.547, 4.916], [9.158, 12.556, 1.937], [14.191, 12.231, 14.468], [11.784, 2.004, 9.62], [14.069, 4.96, 14.158], [9.045, 0.297, 6.958], [9.018, 6.655, 0.416], [5.335, 12.796, 1.877], [1.773, 7.5, 5.311], [0.471, 14.205, 13.203], [12.789, 10.096, 2.564], [5.352, 0.153, 7.686], [12.016, 11.997, 13.779], [1.52, 9.651, 4.348], [8.567, 1.691, 8.842], [3.861, 11.156, 11.693], [4.676, 9.882, 0.277], [12.514, 0.05, 10.641], [7.424, 7.959, 4.907], [8.055, 9.142, 2.925], [9.53, 10.853, 11.607], [6.093, 9.38, 6.192]]}}, "structure_relaxed_by_dft": {"cubic_cell_side_angstrom": 14.587, "positions_angstrom": {"As": [[8.343, 1.453, 1.193], [13.239, 10.67, 4.852], [9.962, 2.056, 5.815], [1.144, 4.424, 2.222]], "Se": [[7.437, 10.918, 7.32], [6.614, 2.28, 4.335], [1.954, 1.494, 12.267], [0.8, 0.873, 8.06], [5.413, 12.182, 4.537], [3.587, 12.935, 5.841], [10.224, 13.585, 1.0], [0.795, 9.954, 13.235], [7.174, 8.273, 1.488], [0.778, 9.499, 2.161], [5.211, 5.648, 6.649], [13.454, 3.636, 6.439], [4.091, 1.671, 9.386], [8.412, 14.165, 12.608], [12.256, 10.939, 11.11], [13.176, 10.361, 8.974], [2.166, 4.257, 8.312], [5.586, 4.295, 11.854], [3.194, 10.342, 8.175], [9.209, 5.413, 11.903], [11.277, 6.481, 2.7], [3.911, 0.656, 5.875], [8.857, 9.837, 10.668], [11.358, 2.82, 1.808], [2.684, 3.238, 13.73], [10.104, 5.181, 9.731], [9.854, 2.895, 14.568], [0.743, 5.904, 4.073], [4.524, 5.675, 3.075], [7.89, 3.524, 12.138], [8.07, 3.61, 5.627], [2.506, 8.432, 13.088], [4.68, 7.9, 3.787], [6.681, 2.984, 2.093], [3.712, 8.204, 9.05], [0.695, 6.111, 8.202], [3.021, 5.657, 1.267], [4.683, 13.432, 11.787], [1.442, 0.965, 1.788], [11.23, 3.745, 7.094], [5.907, 5.933, 10.288], [2.506, 14.51, 9.358], [9.064, 6.825, 8.382], [2.13, 11.187, 10.086], [3.752, 8.711, 0.534], [12.661, 0.806, 13.62], [9.999, 12.582, 4.67], [14.194, 12.353, 8.297], [12.239, 13.413, 7.341], [2.13, 4.97, 12.244], [6.491, 4.663, 8.324], [6.936, 10.577, 9.58], [10.436, 6.838, 0.465], [3.667, 12.312, 1.179], [13.81, 8.736, 6.272], [3.365, 4.208, 6.327], [3.212, 14.43, 13.364], [14.404, 5.2, 12.51], [11.842, 7.521, 6.464], [2.352, 2.624, 3.258], [13.247, 4.889, 4.352], [14.329, 2.419, 9.532], [7.468, 0.146, 10.542], [10.611, 8.56, 8.331], [6.853, 0.646, 14.067], [1.675, 7.445, 9.869], [13.088, 13.897, 3.535], [13.409, 8.593, 13.824], [0.837, 13.8, 3.206], [12.975, 0.304, 5.718], [10.276, 4.414, 3.148], [10.84, 10.436, 5.181], [8.909, 12.47, 2.592], [13.483, 12.145, 0.611], [12.095, 1.866, 9.987], [14.169, 6.529, 14.463], [9.195, 0.53, 7.474], [8.231, 6.252, 0.78], [5.217, 13.386, 2.55], [2.866, 8.348, 5.231], [14.46, 13.934, 13.849], [13.018, 9.526, 2.775], [5.476, 0.992, 7.58], [11.359, 11.92, 14.336], [1.926, 10.181, 4.043], [8.669, 1.888, 9.435], [3.757, 11.273, 11.775], [5.04, 10.638, 0.217], [11.989, 0.081, 11.465], [8.309, 7.872, 5.134], [8.601, 9.102, 3.135], [10.173, 11.852, 10.672], [6.567, 9.012, 6.229]]}}, "structure_as_vasp_had_left_it": {"cubic_cell_side_angstrom": 14.556, "positions_angstrom": {"As": [[8.908, 1.825, 0.946], [12.925, 10.742, 4.925], [9.534, 2.111, 5.443], [1.586, 3.389, 2.328]], "Se": [[7.379, 11.061, 7.23], [6.559, 2.28, 3.587], [3.55, 1.361, 12.142], [0.372, 2.179, 7.946], [5.788, 11.399, 3.791], [3.963, 12.323, 4.967], [10.766, 13.758, 0.768], [14.54, 8.798, 12.783], [7.298, 7.962, 1.253], [0.828, 9.796, 2.404], [4.738, 5.775, 7.739], [12.812, 3.097, 5.378], [4.058, 1.68, 8.532], [8.691, 0.049, 12.127], [11.702, 10.182, 11.226], [12.343, 10.059, 8.96], [1.531, 5.66, 9.692], [5.95, 6.393, 13.011], [3.421, 11.633, 8.153], [9.555, 5.98, 11.959], [11.968, 6.955, 2.866], [4.566, 14.513, 5.462], [8.107, 9.682, 10.784], [11.587, 3.27, 2.109], [4.169, 3.061, 13.718], [9.881, 5.103, 9.817], [10.608, 3.224, 14.517], [1.41, 3.643, 4.709], [4.578, 5.151, 3.907], [7.607, 4.767, 12.628], [7.516, 3.449, 5.378], [2.22, 8.294, 12.194], [4.157, 7.377, 4.389], [7.226, 3.44, 1.648], [3.34, 9.294, 8.29], [0.169, 7.209, 8.546], [3.498, 4.866, 1.844], [5.481, 12.835, 12.616], [1.51, 14.264, 2.169], [10.921, 3.662, 6.681], [5.565, 7.257, 10.855], [1.894, 0.744, 9.03], [8.597, 6.491, 8.413], [2.629, 12.188, 10.347], [3.149, 7.933, 14.375], [13.084, 0.812, 13.085], [9.82, 12.803, 4.345], [13.665, 11.906, 8.413], [11.772, 13.244, 7.732], [2.764, 4.691, 12.848], [5.754, 5.142, 9.734], [6.609, 10.879, 9.425], [10.996, 7.972, 0.783], [3.502, 11.522, 1.072], [13.156, 8.567, 6.047], [2.665, 4.633, 7.948], [3.748, 14.11, 13.6], [0.571, 3.777, 13.192], [10.985, 7.704, 6.002], [3.027, 1.465, 2.533], [14.142, 5.082, 4.921], [13.806, 3.291, 9.692], [7.226, 0.583, 10.341], [9.917, 8.365, 8.075], [7.41, 1.306, 13.7], [1.133, 9.206, 9.239], [13.062, 13.934, 4.109], [13.384, 6.819, 12.347], [0.819, 13.369, 4.213], [12.838, 0.197, 6.327], [10.601, 5.149, 3.18], [10.496, 10.633, 5.003], [9.181, 12.619, 2.097], [14.111, 12.23, 0.138], [11.802, 2.064, 9.916], [13.887, 5.454, 14.217], [8.968, 0.485, 7.121], [9.208, 6.642, 0.455], [5.49, 12.525, 1.74], [1.917, 7.434, 5.233], [0.419, 14.081, 13.286], [13.008, 9.99, 2.623], [5.252, 14.428, 7.744], [11.915, 12.119, 14.025], [1.583, 9.676, 4.607], [8.373, 1.994, 8.892], [4.039, 11.112, 11.858], [4.683, 9.638, 0.123], [12.395, 0.053, 10.917], [7.781, 7.914, 5.062], [8.272, 9.073, 3.032], [9.693, 11.368, 11.387], [6.225, 9.216, 6.232]]}}, "notes_on_the_results": {"why_null": "Values of tauc_gap_ev that aren't known to be sound are left out. Values of youngs_modulus_gpa, bulk_modulus_gpa and shear_modulus_gpa that aren't known to be sound are left out."}, "run_times": ["melt and quench on a learned NEP in LAMMPS, and an anneal on PET-MAD-S 1.6, 6 runs (97 to 101 atoms): 695 to 1,061 s each on 4 vCPUs (AMD EPYC, Intel Xeon).", "r²SCAN+rVV10 relaxation in our DFT code, 6 runs (97 to 101 atoms): 85 to 914 s each on 8 vCPUs (AMD EPYC, Intel Xeon).", "r²SCAN optical spectrum and HSE06 levels in our DFT code, 6 runs (97 to 101 atoms): 119 to 436 s each on 16 vCPUs (AMD EPYC, Intel Xeon)."]}